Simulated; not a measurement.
{"fragment": "Ru(C6H6)(chd)", "formula": "RuC12H14", "covered_by": "O*, 10 in the cell, or 5.9 a nm²", "abbreviations": {"chd": "1,3-cyclohexadiene, C6H8", "C6H6": "benzene, C6H6"}, "face": "Ru(10-15)", "about": "Part of a network of reactions for the thermal atomic layer deposition of Ru on itself. The slab was cut from the crystal at rev-vdW-DF2's lattice (a = 2.711, c = 4.276 Å), and is 7.2 Å thick, with its lowest 50% of atoms held. It has narrow (0001) terraces, between steps of both close-packed sorts. In rev-vdW-DF2's tests of this slab with Cl, CO and an adatom, a finer k-mesh than the energies' moved an energy of adsorption by up to 0.01 eV (0.6%), a wider cell (where the site was the same) by 0.01 eV (0.6%), and more held layers by 0.13 eV (7.0%), where the percentages are of those energies' mean size.", "method": "Plane-wave PAW DFT in our DFT code. rev-vdW-DF2 made the structures and vibrations, from starts that learned potentials proposed, and r²SCAN+rVV10, optB88-vdW and RPBE are single points on those structures. optB88-vdW is close kin to rev-vdW-DF2, so their agreement shows little. RPBE has no dispersion, so it binds large fragments too weakly, to the slab and to each other. A star marks what is adsorbed. Energies are electronic, with no zero-point energy unless they say so. PET-MAD ran with D3 dispersion. The slab is Ru100, with its lowest 50 atoms held, in a cell of 1.69 nm² by 25 Å, with a dipole correction. Its k-mesh is 2×2 shifted for structures and 2×2 shifted for energies, which are extrapolated from a Gaussian smearing of 0.2 eV. Each energy had a search for lower electronic states. rev-vdW-DF2's also tested for a magnet, and the other methods have spin only where it found one. In a bond or a structure the slab's atoms are marked (s) and the layer's (l), and z is from the slab's highest atom under the layer alone. Atoms count as bonded within 1.22 times the sum of their covalent radii plus 0.1 Å, and hollows of different stacking aren't told apart. Wavenumbers are with the slab held still, so by the reduced mass the stretch of a bond to one of its atoms is too low, by up to about half where that atom is much the lighter. The layer is held still too, so the stretch of a heavy atom's bond to one of its light atoms can be several times too low. The layer's copies are spectators, and whatever the equation names is added to them. Every structure has that same count, which stay whole on the slab but are arranged anew, and its energy is taken against the layer alone, as its own search arranged it, which needn't be the lowest way. What is added can squeeze the spectators into the rest of a small cell, which can cost more than on a wide face at this coverage. Only a metal atom that is added, bare or in a complex, may bond to spectators, and not if one of its ligands is their like. Any other bond to one counts as another species, and so as another step. Whether such a layer would form, or last at a process's temperature, isn't tested here.", "the_layer_alone_in_rev-vdW-DF2": {"copies_by_their_bonds": {"O to 3 Ru": 8, "O to 2 Ru": 2}}, "known_errors": ["Against 9 binding energies of H, O and small molecules on Ru, Rh and Ir, derived from measurements, the mean absolute error was 0.33 eV (29% of the mean size) in rev-vdW-DF2, 0.49 (43%) in r²SCAN+rVV10, 0.33 (29%) in optB88-vdW and 0.29 (25%) in RPBE. In rev-vdW-DF2, all of them were too strong. RPBE's error is mostly that of NH₃ and two alkanes, which it binds too weakly or not at all. In rev-vdW-DF2, 7 differences between them of over 0.2 eV (0.61 on average) were 25% off, and 100% had the right sign. So rev-vdW-DF2 missed our pass mark (0.2 eV and 25%, with differences under 50% off and 85% right in sign). Trends between faces are barely tested. No measured case had a halogen, a precursor or a large ligand, or was on Mo or a compound.", "In all 26 whole reactions that were checked against tabulated enthalpies (of metal halides, carbonyls and RuO₄), all four methods put the way from the gaseous precursor to the film too far uphill, by a mean 1.6 to 1.9 eV a molecule (47% to 57% of the mean size). Their spread doesn't show this error, and how it's shared among the steps is unknown.", "That check is of clean faces. Among spectators only two values were checked, water's binding among O on Ru and CO's barrier to burning among O on Rh (with 0.44 of a layer, against the measured 0.5), and the mean absolute error was 0.18 eV (20% of the mean size) in rev-vdW-DF2, 0.33 (37%) in r²SCAN+rVV10, 0.18 (21%) in optB88-vdW and 0.27 (30%) in RPBE. These are too few for a pass.", "A lower arrangement may exist. A fragment that is no step's reactant has seldom had such a start.", "Of 161 random states and tops on covered faces, a search twice as long from another seed found one lower by over 0.1 eV for 29 (18%), by 1.12 eV at most, and only a higher one for 25. It found one for 1 of the 2 that had none.", "In 14 random cases with no spin in the narrower cells, VASP's r²SCAN+rVV10 gave the saddles' heights over their two ends within 0.008 eV of this program's on average (1.0% of their mean size), and 0.04 eV at worst."], "search": "The learned potential PET-MAD relaxed 56 starts, and then 48 changes to the lowest. The starts brought the free molecule down onto the layer or into a hole in it, or took its poses from the clean face, so a lower form may lie behind a barrier. Some were set aside, as it broke up (2 starts). Another learned potential relaxed the lowest again. DFT relaxed 6 of the proposed structures. The given state is from one that was taken from the path of a step.", "reaction": "Ru(C6H6)(chd)(g) → Ru(C6H6)(chd)*", "its_energy_eV": {"covered": {"rev-vdW-DF2": -3.24, "r²SCAN+rVV10": -3.65, "optB88-vdW": -3.19, "RPBE": -0.05, "range": "3.60 eV, 142% of their mean size (0.46 eV without RPBE)", "signs": "agree"}, "clean": {"rev-vdW-DF2": -4.08, "r²SCAN+rVV10": -4.68, "optB88-vdW": -3.79, "RPBE": -1.02}}, "rise_from_the_clean_face_eV": {"rev-vdW-DF2": 0.83, "r²SCAN+rVV10": 1.03, "optB88-vdW": 0.6, "RPBE": 0.98, "range": "0.43 eV, 50% of their mean size (0.43 eV without RPBE)", "signs": "agree"}, "entrance": "PET-MAD pressed the molecule through the layer onto the slab and lifted it off in several ways, and DFT relaxed only the highest point of the lowest one or two, with the height of its centre held and springs that keep its bonds from stretching far, which can raise it. A point whose layer then moved by over 0.8 Å is passed over, so the easiest way in may be lower. It lay 3.9 Å from the slab, and at -0.68 eV against the free molecule in rev-vdW-DF2. So no clear barrier over the gas was seen, but the potential may hide one further in.", "in_rev-vdW-DF2": {"bonded": "Ru to 5 Ru; C to 1 Ru (×4); C to 2 Ru", "bonded_on_the_clean_face": "Ru to 5 Ru; C to 2 Ru (×2); H to 1 Ru; C to 1 Ru (×4)", "bonds_to_the_slab_Å": {"Ru1–Ru(s)": [2.67, 2.69, 2.73, 2.79, 2.86], "C16–Ru(s)": [2.23], "C18–Ru(s)": [2.17], "C20–Ru(s)": [2.31], "C22–Ru(s)": [2.49, 2.5], "C24–Ru(s)": [2.23]}, "own_bonds_Å": {"Ru1–C2": 2.21, "Ru1–C4": 2.21, "C2–C4": 1.43, "Ru1–C6": 2.3, "C4–C6": 1.42, "C6–C8": 1.51, "C8–C11": 1.54, "Ru1–C14": 2.31, "C2–C14": 1.42, "C11–C14": 1.51, "C16–C18": 1.46, "C18–C20": 1.42, "C20–C22": 1.47, "C22–C24": 1.46, "Ru1–C26": 2.24, "C16–C26": 1.48, "C24–C26": 1.47}, "bader_charge_e": -0.05, "bader_charges_e": {"Ru1": 0.36, "C2": -0.11, "C4": -0.11, "C6": -0.1, "C8": 0.05, "C11": 0.04, "C14": -0.1, "C16": -0.1, "C18": -0.1, "C20": -0.1, "C22": -0.17, "C24": -0.12, "C26": -0.1}, "work_function_eV": {"the_layer_alone": 5.87, "with_it": 4.88}, "wavenumbers_cm-1": "63 97 100 107 116 138 142 161 174 218 237 243 261 300 312 340 405 413 490 531 534 536 554 564 588 699 770 785 792 811 816 828 847 861 864 872 878 899 906 936 971 975 995 1002 1021 1051 1092 1094 1120 1126 1133 1151 1209 1243 1245 1273 1288 1298 1308 1339 1356 1387 1405 1407 1419 1450 1454 2594 2839 2919 2930 2948 2969 2990 2995 3001 3024 3041 3053 3090 3099", "to_the_nearest_spectators_Å": ["H15–O(l) 2.10", "H25–O(l) 2.33", "H5–O(l) 2.61"], "structure_Å": "Ru1 0.00 0.00 0.76; C2 -1.64 1.08 1.76; H3 -2.48 1.59 1.24; C4 -0.42 1.76 2.02; H5 -0.26 2.79 1.66; C6 0.55 1.02 2.75; H7 1.56 1.45 2.77; C8 0.14 0.22 3.95; H9 0.09 0.90 4.82; H10 0.92 -0.52 4.20; C11 -1.22 -0.46 3.71; H12 -2.00 -0.05 4.38; H13 -1.19 -1.54 3.93; C14 -1.72 -0.23 2.30; H15 -2.55 -0.86 2.01; C16 2.20 -1.52 1.75; H17 2.45 -0.74 2.48; C18 3.15 -2.62 1.73; H19 4.02 -2.57 2.40; C20 2.79 -3.87 1.16; H21 3.38 -4.76 1.41; C22 1.40 -4.14 0.78; H23 1.12 -5.21 1.02; C24 0.37 -3.19 1.20; H25 -0.50 -3.63 1.70; C26 0.76 -1.87 1.71; H27 0.27 -1.71 2.67; Ru(s) -0.49 1.10 -1.62; Ru(s) 0.79 -1.29 -1.58; Ru(s) -1.79 -1.18 -0.87; Ru(s) 1.46 2.10 -0.20; Ru(s) 2.70 -0.39 -0.11; Ru(s) 4.13 -2.59 -0.22; Ru(s) 2.11 -3.71 -1.56; Ru(s) 0.78 -5.91 -0.88; Ru(s) -0.47 -3.51 -0.84; O(l) -3.91 -2.32 1.34; O(l) -2.55 -4.69 1.36; O(l) 1.92 3.84 0.68"}, "doubts": ["Some of these results are doubtful; see the notes after them."], "notes_on_the_results": {"doubts": ["Ru(C6H6)(chd)* has a ring that lies on the surface, and holds its Ru by only one carbon, so it's well on the way to splitting.", "Ru(C6H6)(chd)* on the clean face has a ring that lies on the slab, and holds its Ru by only one carbon, so it's well on the way to splitting.", "In rev-vdW-DF2 2 of 4 starts of Ru(C6H6)(chd)* on the clean face didn't stay as they were. The lowest of those became Ru(chd)* + C6H6*, 0.92 eV below the given state, which may be short-lived."]}, "run_times": ["a search for a fragment's layers with the learned potential PET-MAD (140 atoms): 4,876 s on 16 vCPUs (AMD EPYC).", "anneals by molecular dynamics, and relaxations with a learned potential, and not DFT (110 atoms): 48 s on one shared H100.", "relaxations with a learned potential, and not DFT, 2 runs (110 to 137 atoms): 1 to 2 s each on one shared H100.", "rev-vdW-DF2 relaxation of a slab in our DFT code, 11 runs (110 to 137 atoms): 109 to 665 s each on 16 vCPUs (AMD EPYC, Intel Xeon).", "rev-vdW-DF2 single point on a slab in our DFT code, with a search for lower electronic states, 7 runs (110 to 137 atoms): 52 to 2,189 s each on 16 vCPUs (AMD EPYC, Intel Xeon).", "a search for a fragment's poses with the learned potential PET-MAD (127 atoms): 1,795 s on 16 vCPUs (AMD EPYC).", "a search for a fragment's poses among spectators with the learned potential PET-MAD (137 atoms): 1,637 s on 16 vCPUs (Intel Xeon).", "r²SCAN+rVV10 single point on a slab in our DFT code, with a search for lower electronic states, 3 runs (110 to 137 atoms): 335 to 536 s each on 16 vCPUs (AMD EPYC).", "optB88-vdW single point on a slab in our DFT code, with a search for lower electronic states, 4 runs (110 to 137 atoms): 96 to 1,419 s each on 16 vCPUs (AMD EPYC).", "RPBE single point on a slab in our DFT code, with a search for lower electronic states, 4 runs (110 to 137 atoms): 54 to 675 s each on 16 vCPUs (AMD EPYC).", "rev-vdW-DF2 force constants of an adsorbate by finite differences in our DFT code, 5 runs (137 atoms): 1,672 to 3,586 s each on 16 vCPUs (AMD EPYC, Intel Xeon).", "rev-vdW-DF2 relaxation with a molecule's height held in our DFT code, with the learned potential PET-MAD choosing the steps, 2 runs (137 atoms): 1,287 to 2,305 s each on 16 vCPUs (AMD EPYC, Intel Xeon).", "a single point in our DFT code, with no result as it passed its time limit: 10,804 s on 16 vCPUs (AMD EPYC).", "r²SCAN+rVV10 single point on a slab in our DFT code, with a search for lower electronic states (137 atoms): 7,249 s on 32 vCPUs (AMD EPYC)."]}